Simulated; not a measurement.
{"formula": "Na2TlCaF8", "space_group": "Pmmm", "property": "band gap", "method": {"name": "HSE06, without phonons or spin–orbit coupling", "program": "dft", "known_error": "In our tests HSE06 left no gap in two magnets that are measured to have one of about 1 eV or more."}, "notes": ["The calculation keeps the crystal's symmetry, so it could miss a gap that needs orbitals or charges to order, or atoms to pair.", "The remaining notes are on the crystal's structure and ground state.", "Without a U, r²SCAN can turn an insulating oxide or halide with moments into a metal.", "r²SCAN can give a metal moments that are too large, or that the real one lacks, and can choose the wrong order."], "structure": {"cell": {"a": 3.922, "b": 5.205, "c": 7.672}, "sites": [["Na", "2q", 0, 0, 0.2464], ["Tl", "1f", 0.5, 0.5, 0], ["Ca", "1h", 0.5, 0.5, 0.5], ["F", "2m", 0, 0.2619, 0], ["F", "2n", 0, 0.2584, 0.5], ["F", "4v", 0.5, 0.2578, 0.2387]], "relaxed_in": "r²SCAN", "starting_structure": "a calculated one from the Alexandria database"}, "values": {"band_gap_eV": 0.0, "sizes_of_the_largest_moments_within_atomic_spheres_μB": {"F": 0.26}}, "ground_state": {"method": "r²SCAN", "program": "dft", "energy_above_hull_meV_per_atom": 57, "band_gap_eV": 0.0, "band_gap_with_spin_orbit_eV": 0.0, "magnetic_order": "ferromagnetic"}, "notes_on_the_results": {"notes": ["It isn't counted as a half-metal in HSE06: the majority spin has a gap of 4.69 eV, but the Fermi level lies at or beyond its lower edge.", "The remaining notes are on the crystal's structure and ground state.", "The ground state's Fermi level lies about 0.4 eV below a gap of about 3.3 eV, with 1 hole between them for every 12 atoms."]}, "run_times": {"this_property": ["HSE06 single point with band energies (12 atoms, 108 k-points, bands at 13 k-points, spin-polarised): 1.8 min on 16 vCPUs (Intel Xeon)."]}}